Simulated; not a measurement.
{"formula": "Sc6WO12", "space_group": "R-3", "property": "core-level binding energy in X-ray photoemission", "of": {"line": "Sc 2p3/2"}, "method": {"name": "HSE06 without the valence electrons' spin–orbit coupling, with a core electron taken out of one atom in a supercell of 57 atoms, and the valence electrons relaxed (ΔSCF)", "program": "dft", "known_error": "In our tests without moments, this calculation in HSE06 missed 25 measured lines of B to Ti by 0.45 eV on average, mostly on the low side."}, "notes": ["The hole leaves the supercell charged. The DFT code adds 0.49 eV for its periodic images, with the electrons' permittivity of 4.7 to 4.9 that it gives in r²SCAN.", "Counted from the valence band's top, an energy tells as much of that top as of the atom's charge, and a spectrum that is counted from the Fermi level would lie higher.", "The energies are the calculation's own, with no measured line to set their scale. In the supercell, the DFT code's search for a lower state of the electrons was off. Satellites, vibrations and surfaces are left out.", "The remaining notes are on the crystal's structure and ground state.", "In a wide-gap oxide of Ti, V, Nb, Ta, Mo or W, the gap in r²SCAN is typically 0 to 15% below the measured edge of absorption, by our tests."], "structure": {"cell": {"a": 9.242, "c": 8.728}, "sites": [["Sc", "18f", 0.0331, 0.2498, 0.639], ["W", "3a", 0, 0, 0], ["O", "18f", 0.0243, 0.1847, 0.8796], ["O", "18f", 0.0242, 0.2169, 0.3945]], "relaxed_in": "r²SCAN", "starting_structure": "a calculated one from the Materials Cloud three-dimensional crystals database, as copied in the data set Massive Atomic Diversity"}, "values": {"binding_energy_from_the_valence_band_top_eV": 397.76, "counted_from": "the valence band's top"}, "ground_state": {"method": "r²SCAN", "program": "dft", "energy_above_hull_meV_per_atom": 0, "magnetic_order": "none"}, "notes_on_the_results": {"notes": ["The same calculation in plain r²SCAN gives 400.73 eV. Part of that difference is the core's own, and alike in all of the element's crystals."]}, "run_times": {"this_property": ["HSE06 single point (19 atoms, 27 k-points): 21 s on 16 vCPUs (AMD EPYC).", "r²SCAN DFPT permittivity and Born charges with their ground state (19 atoms, 54 k-points, 96-point k-mesh for the field's response in a reduced basis): 1.9 min on 16 vCPUs (AMD EPYC).", "pydefect, image-charge correction: 2 s on 4 vCPUs (AMD EPYC).", "HSE06 ΔSCF core-level binding energy from a ground state and a spin-polarised core-hole run (57 atoms, 9 k-points): 15 min on 16 vCPUs (AMD EPYC).", "r²SCAN single point (19 atoms, 27 k-points): 3 s on 4 vCPUs (AMD EPYC).", "r²SCAN ΔSCF core-level binding energy from a ground state and a spin-polarised core-hole run (57 atoms, 9 k-points): 33 s on 16 vCPUs (AMD EPYC).", "Together these used 4.8 vCPU-hours."]}}